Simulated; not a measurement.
{"formula": "BaCaMg2Au4", "space_group": "R-3m", "property": "optical response and colour of a metal", "method": {"name": "r²SCAN", "program": "dft", "known_error": "In our tests on 21 metals, its reflectance near 633 nm missed the measured one by 4 percentage points in the median, but by 19 to 28 in copper, TiN and AuAl₂, and in an earlier test by 38 in VN."}, "notes": ["The spectrum is that of independent particles, without local fields or spin–orbit coupling. The free electrons' damping isn't calculated, but taken as 0.1 eV. The transitions between bands are smeared by 0.1 eV, and their lifetimes, which would smooth peaks and dips, are left out.", "A reflectance is a flat surface's at normal incidence, and the colour is that of its mirror reflection in daylight. They and ε are means over polarisations. The film is free-standing and has that mean ε, and the sunlight is AM1.5G. The sphere is far smaller than the wavelength, and a value for a range is a mean over photon energy.", "r²SCAN puts the filled d bands of Au too high, so any transitions from them begin too low, in a true metal by some tenths of an eV.", "The lowest plasmon is taken as the first energy at which ε₁ rises through zero with an ε₂ under 2, or under 5 if that zero is sharp. The strongest peak of energy loss can lie far higher."], "structure": {"cell": {"a": 4.684, "c": 31.086}, "sites": [["Ba", "3a", 0, 0, 0], ["Ca", "3b", 0, 0, 0.5], ["Mg", "6c", 0, 0, 0.2412], ["Au", "6c", 0, 0, 0.1105], ["Au", "6c", 0, 0, 0.4036]], "relaxed_in": "r²SCAN", "starting_structure": "a calculated one from the Alexandria database"}, "values": {"unscreened_plasma_energy_of_free_electrons_eV": 4.91, "least_unscreened_plasma_energy_over_polarisations_eV": 2.93, "polarisation_of_plasmon_and_onset": "across c", "lowest_plasmon_eV": 7.79, "interband_onset_eV": null, "reflectance_percent": {"450 nm": 58, "550 nm": 60, "633 nm": 62, "650 nm": 64}, "permittivity_at_633_nm": {"ε1": -7.5, "ε2": 10}, "interband_ε2": {"0.5 eV": 67, "0.75 eV": 38, "1 eV": 19, "1.25 eV": 16, "1.5 eV": 13, "2 eV": 9.8, "3 eV": 4.5, "5 eV": 4.4}, "plasmonic_quality_−ε1/ε2_at_633_nm": 0.73, "colour_CIELAB": {"L*": 81, "a*": -1, "b*": 2, "C*": 2}, "sunlight_absorbed_by_an_opaque_piece_percent": 34, "daylight_through_a_10_nm_film_percent": 39, "width_of_hyperbolic_range_eV": 0.0, "absorption_of_a_small_sphere_in_water_um2_per_um3": {"400 to 700 nm": 32, "700 to 1350 nm": 6.0}, "mean_interband_ε2_from_800_to_2500_nm": 27}, "ground_state": {"method": "r²SCAN", "program": "dft", "energy_above_hull_meV_per_atom": 31, "magnetic_order": "none"}, "notes_on_the_results": {"notes": ["The free electrons' plasma energy is 4.91 eV (5.6 across c and 2.9 along c). The plasmon is given for light polarised across c, where the crystal conducts best. That polarisation's ε₁ first rises through zero at 3.94 eV, but with an ε₂ of 4.0 that is too damped to count as a plasmon. With such a loss a zero counts only if its width is under a fifth of its energy, and this one's width is 2.28 eV. The lowest zero that is sharp, or has little loss, is the plasmon at 7.79 eV. By axis, the lowest plasmons are: 7.79 eV (a zero at 3.94 eV is too damped) across c and none under 8 eV (a zero at 1.47 eV is too damped) along c.", "Up to 8 eV, the mean ε₂ of the transitions between bands has local peaks of 5.8 at 3.3 eV and 4.9 at 4.3 eV. For light polarised across c, the ε₂ of the transitions between bands is already over 1 at 0.3 eV, the lowest energy that is looked at, so no onset is given. A clear window, in which it stays under 1 just above the plasmon, is looked for only where the plasmon lies under 5 eV.", "At 633 nm, by axis, ε is −9.7 + 9.6i across c and −3.0 + 11i along c. Depending on the polarisation, it reflects 68% across c and 51% along c, a contrast of 17 points.", "Between 0.5 and 5 eV, a small sphere of it in water absorbs with its most prominent peak at 3.76 eV, where its cross-section for each volume is 74 μm² per μm³ and ε is −2.4 + 4.9i for the polarisation that absorbs most. The sphere's plasmon needs ε₁ near −3.5 and a small ε₂.", "From 4.20 eV to 5.30 eV, ε₁ is negative for one polarisation and positive for another, and that is the widest of several such stretches. But to count as hyperbolic it has to be larger in size than ε₂ in both, and no such range is 0.05 eV wide. Within that stretch it comes nearest at 4.76 eV, where ε is −1.2 + 4.4i across c and 1.1 + 3.9i along c."]}, "run_times": {"this_property": ["r²SCAN single point with independent-particle optics (8 atoms, 392 k-points, 125 bands, k·p interpolation between the k-points): 77 s on 4 vCPUs (AMD EPYC)."]}}